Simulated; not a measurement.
{"formula": "Li4Pr3Ge4", "space_group": "Immm", "property": "Bader charges", "method": {"name": "r²SCAN, with Bader's analysis of the density", "program": "our DFT code", "known_error": "In our tests on ten compounds of lanthanides with 4f in the core, our DFT code's charge on the lanthanide was 0.03 to 0.08 e higher than VASP's, and no other element's differed by more."}, "notes": ["Sites are numbered by element in the order of the structure's list, and are given only where an element's atoms differ by 0.05 e or more.", "A Bader charge is not an oxidation state: in a salt it's usually smaller, and in an alloy it also counts how the atoms share the space.", "Our own script averages the atoms' charges, and gives any maximum of the density on a bond between two like atoms of a non-metal or metalloid to those atoms.", "Electrons between the atoms, as in an electride, count as an atom's unless the density has a maximum there.", "The remaining notes are on the crystal's structure and ground state.", "Pr is calculated as trivalent, with its 4f electrons held in the core, so their moment and levels are left out. Its PAW file is pslibrary's, regenerated with an added f projector that was set by agreement with VASP."], "values": {"mean_charges_e": {"Li": 0.84, "Pr": 1.41, "Ge": -1.9}, "charges_of_unlike_sites_e": {"Pr1": 1.47, "Pr2": 1.38, "Ge1": -1.58, "Ge2": -2.21}, "mean_basin_volumes_Å3": {"Li": 3.6, "Pr": 23.1, "Ge": 36.0}}, "structure": {"cell": {"a": 4.458, "b": 6.879, "c": 14.848}, "sites": [["Li", "8l", 0, 0.31, 0.3287], ["Pr", "2a", 0, 0, 0], ["Pr", "4j", 0.5, 0, 0.368], ["Ge", "4h", 0, 0.1829, 0.5], ["Ge", "4i", 0, 0, 0.213]], "relaxed_in": "r²SCAN", "starting_structure": "a measured one from the Crystallography Open Database"}, "ground_state": {"method": "r²SCAN", "program": "our DFT code", "energy_above_hull_meV_per_atom": 0, "magnetic_order_without_4f_moments": "none"}, "run_times": {"this_property": ["Our DFT code, r²SCAN single point with Bader charges (11 atoms, 432 k-points): 10 s on 16 vCPUs (AMD EPYC)."]}}